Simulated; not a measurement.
{"formula": "Rb3MoF6", "space_group": "P2_1/c", "property": "band gap", "method": {"name": "HSE06, without phonons or spin–orbit coupling", "program": "dft", "known_error": "In our one test on a magnet of a 4d or 5d metal HSE06's gap was about 2 eV wider than the measured one, and in 44 magnetic insulators of 3d metals it missed by 0.7 eV on average."}, "notes": ["Excitations within a partly filled d shell can absorb light far below this gap.", "An atomic sphere holds only a third to three quarters of a 4d or 5d ion's spin.", "Coordinates of k are in the reciprocal axes of the conventional cell.", "The remaining notes are on the crystal's structure and ground state.", "The gap in r²SCAN+U may be too narrow, but a U on Mo or W can also open a gap in a crystal that is really a metal.", "r²SCAN+U can choose the wrong magnetic order, or give one to a crystal that really has none."], "caution": "The crystal's structure or ground state is in some doubt; see the notes after the results.", "values": {"band_gap_eV": 3.97, "gap_type": "direct", "valence_top_at": "Γ", "conduction_bottom_at": "Γ", "least_direct_gap_eV": 3.97, "sizes_of_the_largest_moments_within_atomic_spheres_μB": {"Mo": 1.76}}, "structure": {"cell": {"a": 6.426, "b": 6.676, "c": 11.18, "beta": 125.03}, "sites": [["Rb", "2a", 0, 0, 0], ["Rb", "4e", 0.2335, 0.0501, 0.7487], ["Mo", "2d", 0.5, 0, 0.5], ["F", "4e", 0.1979, 0.1738, 0.4578], ["F", "4e", 0.2745, 0.746, 0.4408], ["F", "4e", 0.3814, 0.0428, 0.2863]], "relaxed_in": "r²SCAN+U (U = 2.7 eV on Mo)", "starting_structure": "a calculated one from the Alexandria database"}, "ground_state": {"method": "r²SCAN+U", "program": "dft", "energy_above_hull_meV_per_atom": 0, "band_gap_eV": 3.98, "magnetic_order": "ferromagnetic", "kind_of_order_is_decided_in_this_method": false}, "notes_on_the_results": {"notes": ["Both edges belong to the majority spin.", "The valence bands are as high at the zone-boundary point k = (0.5, 0, 0), to within 0.01 eV.", "The remaining notes are on the crystal's structure and ground state.", "The magnetic order is undecided, since the lowest states are too close to rank with confidence.", "The gap depends on the order: in r²SCAN+U and on the same k-points, another state, with opposed spins and no net moment, has a gap that is 0.09 eV wider."]}, "run_times": {"this_property": ["HSE06 single point with band energies (20 atoms, 18 k-points, bands at 7 k-points, spin-polarised): 24 s on 16 vCPUs (AMD EPYC).", "PBEsol+U single point (20 atoms, 8 k-points, spin-polarised): 8 s on 4 vCPUs (Intel Xeon).", "HSE06 single point (20 atoms, 18 k-points, spin-polarised): 52 s on 16 vCPUs (Intel Xeon).", "Together these used 21 vCPU-minutes."]}}